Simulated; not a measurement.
{"formula": "Zr2MnPt", "space_group": "P4/mmm", "property": "Bader charges", "method": {"name": "r²SCAN, with Bader's analysis of the density", "program": "our DFT code", "known_error": "In our tests on over 100 crystals, our DFT code's and VASP's mean charges of an element differed by 0.01 e in the median, and by about 0.3 e at most, in perchlorates, where our DFT code's match a calculation with all the electrons."}, "notes": ["A Bader charge is not an oxidation state: in a salt it's usually smaller, and in an alloy it also counts how the atoms share the space.", "Our own script averages the atoms' charges, and gives any maximum of the density on a bond between two like atoms of a non-metal or metalloid to those atoms.", "Electrons between the atoms, as in an electride, count as an atom's unless the density has a maximum there.", "The values leave out spin–orbit coupling.", "The remaining notes are on the crystal's structure and ground state.", "r²SCAN can give a metal moments that are too large, or that the real one lacks, and can choose the wrong order."], "caution": "The crystal's structure or ground state is in some doubt; see the notes after the results.", "structure": {"cell": {"a": 3.278, "c": 6.921}, "sites": [["Zr", "2g", 0, 0, 0.2515], ["Mn", "1c", 0.5, 0.5, 0], ["Pt", "1d", 0.5, 0.5, 0.5]], "relaxed_in": "r²SCAN", "starting_structure": "a calculated one from the Alexandria database"}, "values": {"mean_charges_e": {"Zr": 1.29, "Mn": -0.8, "Pt": -1.78}, "mean_basin_volumes_Å3": {"Zr": 15.4, "Mn": 19.3, "Pt": 24.4}}, "ground_state": {"method": "r²SCAN", "program": "our DFT code", "energy_above_hull_meV_per_atom": 116, "magnetic_order": "antiferromagnetic"}, "notes_on_the_results": {"notes": ["The remaining notes are on the crystal's structure and ground state.", "Against the structure on which the magnetic orders were first compared, the lowest one's relaxation strains the crystal by up to 2.4%."]}, "run_times": {"this_property": ["Our DFT code, r²SCAN single point with Bader charges (8 atoms, 576 k-points, spin-polarised): 47 s on 4 vCPUs (AMD EPYC)."]}}